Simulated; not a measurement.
{"formula": "Sc2Se", "space_group": "Pnma", "property": "electric field gradients and quadrupole couplings", "method": {"name": "r²SCAN", "program": "dft", "known_error": "In our tests on 74 crystals, none a known magnet or with a U, 83 quadrupole couplings lay typically 10% from the measured ones, but small ones can be far off, and in four salts with nearly degenerate d orbitals Fe's Mössbauer splittings were mostly 1.6 to 3 times too large."}, "notes": ["The gradients are for atoms at rest. Vzz is the tensor's principal value of largest size. A coupling is the size of eQVzz/h, for the isotope's tabulated quadrupole moment Q (Stone, IAEA, INDC(NDS)-0833, 2021). A site's number counts its element's sites in the structure's order.", "The gradients are those of the magnetic state, whose order, uneven filling of the orbitals or slight distortion can give a site a gradient or an asymmetry that the structure's symmetry forbids. Where it makes a site's atoms differ, the largest is given. An NQR line leaves out the hyperfine field of that order, which would split it."], "caution": "Some of these results are doubtful; see the notes after them.", "values": {"sites": {"Sc1": {"Vzz_1e21_V_per_m2": -2.02, "asymmetry": 0.15, "Vzz_axis": "at 66° to its shortest bond (to Se)", "isotope": "45Sc", "quadrupole_coupling_size_MHz": 10.7, "highest_NQR_line_MHz": 2.29}, "Sc2": {"Vzz_1e21_V_per_m2": -1.65, "asymmetry": 0.35, "Vzz_axis": "along b", "isotope": "45Sc", "quadrupole_coupling_size_MHz": 8.8, "highest_NQR_line_MHz": 1.86}, "Se": {"Vzz_1e21_V_per_m2": -5.08, "asymmetry": 0.48}}}, "structure": {"cell": {"a": 7.28, "b": 3.571, "c": 9.453}, "sites": [["Sc", "4c", 0.0106, 0.25, 0.174], ["Sc", "4c", 0.3365, 0.25, 0.9484], ["Se", "4c", 0.1934, 0.25, 0.6707]], "relaxed_in": "r²SCAN", "starting_structure": "a calculated one from the Alexandria database"}, "ground_state": {"method": "r²SCAN", "program": "dft", "energy_above_hull_meV_per_atom": 89, "magnetic_order": "ferromagnetic", "kind_of_order_is_decided_in_this_method": false}, "notes_on_the_results": {"notes": ["At Se, a coarser mesh of k-points may change the gradient by up to a quarter, or by 0.04 × 10²¹ V/m² where it is small.", "The remaining notes are on the crystal's structure and ground state.", "Another structure of this formula, one built by analogy with a form of Sc₂Te, in space group Pnma too but with its atoms arranged differently, lies 63 meV per atom below the crystal.", "The magnetic order is undecided, since the lowest states are too close to rank with confidence. DFT often gives a metal weak moments that the real one lacks, so this one's may not be real."]}, "run_times": {"this_property": ["r²SCAN single point with electric field gradients, 2 runs (12 atoms, spin-polarised): 44 s (360 k-points) and 67 s (780 k-points) on 16 vCPUs (AMD EPYC)."]}}